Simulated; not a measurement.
{"step": "CoCp(CO)2* → Co(CO)2* + (Cp)*", "covered_by": "Si*, 24 in the cell, or 16.1 a nm²", "abbreviations": {"Cp": "cyclopentadienyl, C5H5"}, "face": "CoSi₂(111)", "about": "Part of a network of reactions for the thermal atomic layer deposition of CoSi2 on itself. The slab was cut from the crystal at rev-vdW-DF2's lattice (a = 5.349 Å), and is 10.7 Å thick, with its lowest 50% of atoms held and Si outermost. In rev-vdW-DF2 it had the lowest surface energy of 18 endings of 9 low-index faces that aren't polar, each in its smallest cell, at chemical potentials midway between those of the film's equilibria with its two neighbouring solids. In rev-vdW-DF2's tests of this slab with Cl, CO and an adatom, a finer k-mesh than the energies' moved an energy of adsorption by up to 0.02 eV (1.6%), a wider cell (where the site was the same) by 0.01 eV (1.2%), and more held layers by 0.09 eV (7.5%), where the percentages are of those energies' mean size.", "method": "Plane-wave PAW DFT in our DFT code. rev-vdW-DF2 made the structures and vibrations, from starts that learned potentials proposed, and r²SCAN+rVV10, optB88-vdW and RPBE are single points on those structures. optB88-vdW is close kin to rev-vdW-DF2, so their agreement shows little. RPBE has no dispersion, so it binds large fragments too weakly, to the slab and to each other. A star marks what is adsorbed. Energies are electronic, with no zero-point energy unless they say so. PET-MAD ran with D3 dispersion. The slab is Co48Si96, with its lowest 72 atoms held, in a cell of 1.49 nm² by 32.5 Å, with a dipole correction. Its k-mesh is 2×2 shifted for structures and 3×3 shifted for energies, which are extrapolated from a Gaussian smearing of 0.2 eV. Each energy had a search for lower electronic states. rev-vdW-DF2's also tested for a magnet, and the other methods have spin only where it found one. In a bond or a structure the slab's atoms are marked (s) and the layer's (l), and z is from the slab's highest atom under the layer alone. Atoms count as bonded within 1.22 times the sum of their covalent radii plus 0.1 Å, and hollows of different stacking aren't told apart. Wavenumbers are with the slab held still, so by the reduced mass the stretch of a bond to one of its atoms is too low, by up to about half where that atom is much the lighter. The layer is held still too, so the stretch of a heavy atom's bond to one of its light atoms can be several times too low. The layer serves as the surface. Its atoms stay near their places in the lowest arrangement found in which all touch the slab, and none of the slab's moves by over about 1.8 Å. Each energy is taken against that layer alone. Whatever the equation names is added to the whole layer. Whether such a layer would form, or last at a process's temperature, isn't tested here. Each reactant and product is at its lowest found, in a cell of its own with the whole layer.", "the_layer_alone_in_rev-vdW-DF2": {"copies_by_their_bonds": {"Si to 1 Si": 12, "Si to 1 Co and 3 Si": 12}, "contacts_of_bonding_length_between_copies": {"Si–Si": 36}}, "search": "The learned potential PET-MAD began 32 scans, and refined the lowest. DFT tried 2 of its lowest paths, and a lower one may exist. Moves between sites are taken to be faster than the step.", "known_errors": ["Against 15 barriers of small molecules on Ru, Rh, Ir and NiAl, derived from measurements (three are those of functionals that match molecular beams, one of them RPBE), the mean absolute error was 0.41 eV (46% of the mean size) in rev-vdW-DF2, 0.50 (55%) in r²SCAN+rVV10, 0.35 (39%) in optB88-vdW and 0.16 (18%) in RPBE. On average rev-vdW-DF2 put the 7 from the gas 0.56 eV (77%) too low, the 5 splittings on the surface 0.29 eV (31%) too low and the 3 recombinations 0.28 eV (22%) too high. In rev-vdW-DF2, 29 differences between them of over 0.2 eV (0.87 on average) were 58% off, and 86% had the right sign. So rev-vdW-DF2 missed our pass mark (0.2 eV and 25%, with differences under 50% off and 85% right in sign). RPBE met it. Trends between faces are barely tested. No measured case had a halogen, a precursor or a large ligand, or was on Mo or a silicide.", "In all 26 whole reactions that were checked against tabulated enthalpies (of metal halides, carbonyls and RuO₄), all four methods put the way from the gaseous precursor to the film too far uphill, by a mean 1.6 to 1.9 eV a molecule (47% to 57% of the mean size). Their spread doesn't show this error, and how it's shared among the steps is unknown.", "That check is of clean faces. Among spectators only two values were checked, water's binding among O on Ru and CO's barrier to burning among O on Rh (with 0.44 of a layer, against the measured 0.5), and the mean absolute error was 0.18 eV (20% of the mean size) in rev-vdW-DF2, 0.33 (37%) in r²SCAN+rVV10, 0.18 (21%) in optB88-vdW and 0.27 (30%) in RPBE. These are too few for a pass.", "A lower arrangement may exist. A fragment that is no step's reactant has seldom had such a start.", "Of 161 random states and tops on covered faces, a search twice as long from another seed found one lower by over 0.1 eV for 29 (18%), by 1.12 eV at most, and only a higher one for 25. It found one for 1 of the 2 that had none.", "In 14 random cases with no spin in the narrower cells, VASP's r²SCAN+rVV10 gave the saddles' heights over their two ends within 0.008 eV of this program's on average (1.0% of their mean size), and 0.04 eV at worst."], "outcome": "The top is a saddle that was converged on DFT's forces, with a negative curvature along its mode. DFT relaxations from its two sides gave the structures before and after it. Those could stop at 0.05 eV/Å, so either may be a shelf and no true minimum. It's the highest point of a path of several stages, not all of which DFT followed. The reactants are still whole on both sides of this saddle, so it only changes how they're bound. A further search went on from there towards the products, and its top lies 0.43 eV lower in rev-vdW-DF2.", "top_above_the_reactants_eV": {"covered": {"rev-vdW-DF2": 0.36, "r²SCAN+rVV10": 0.47, "optB88-vdW": 0.36, "RPBE": 0.44, "range": "0.11 eV, 27% of their mean size (0.11 eV without RPBE)"}, "clean": {"rev-vdW-DF2": 0.69, "r²SCAN+rVV10": 0.84, "optB88-vdW": 0.72, "RPBE": 0.81}}, "top_above_the_free_molecule_eV": {"covered": {"rev-vdW-DF2": -0.5, "r²SCAN+rVV10": -0.63, "optB88-vdW": -0.6, "RPBE": 0.83, "range": "1.46 eV, 228% of their mean size (0.13 eV without RPBE)", "signs": "differ, but only by RPBE's"}, "clean": {"rev-vdW-DF2": -0.64, "r²SCAN+rVV10": -0.79, "optB88-vdW": -0.6, "RPBE": 0.86}}, "rise_of_the_top_from_the_clean_face_eV": {"rev-vdW-DF2": 0.14, "r²SCAN+rVV10": 0.15, "optB88-vdW": 0.0, "RPBE": -0.03, "range": "0.18 eV, of values near zero (0.15 eV without RPBE)", "signs": "too near zero to tell"}, "rates": {"about": "By transition-state theory, at kT/h over the highest in free energy of the top and the two sides, with no tunnelling, diffusion or count of equivalent paths. Where two fragments meet, a constant is per site, and is to be multiplied by both coverages. The adsorbate's atoms vibrate harmonically on a rigid slab, with imaginary modes and those under 50 cm⁻¹ raised to that, which understates the entropy of what is loosely bound. They leave out the layer's own vibrations and the entropy of its arrangements. The products apart have no energy here, so no rise to them is counted.", "°C": [200, 300, 400], "forward": {"rev-vdW-DF2_zero_point_change_to_the_top_eV": -0.06, "rev-vdW-DF2_prefactor_over_the_top_at_300_°C_per_s": "3.4e+12", "log10_rate_constant_per_s": {"rev-vdW-DF2": [9.3, 9.9, 10.3], "r²SCAN+rVV10": [8.1, 8.9, 9.4], "optB88-vdW": [9.3, 9.9, 10.3], "RPBE": [8.5, 9.2, 9.7], "range": [1.2, 1.0, 0.9], "range_without_RPBE": [1.2, 1.0, 0.9]}}, "from_the_gas": {"about": "Of an ideal gas that is trapped at every collision, and then either leaves or takes this step, on 15 sites a nm².", "collisions_per_site_and_s_at_10_Pa": [6000.0, 5500.0, 5000.0], "log10_chance_per_collision": {"rev-vdW-DF2": [-0.4, -1.1, -1.7], "r²SCAN+rVV10": [0.0, -0.3, -0.7], "optB88-vdW": [-0.1, -0.4, -0.9], "RPBE": [-14.4, -12.8, -11.6], "range": [14.4, 12.5, 10.9], "range_without_RPBE": [0.4, 0.8, 1.0]}}}, "in_rev-vdW-DF2": {"apart": {"CoCp(CO)2*": "Co to 1 Si; C to 1 Si"}, "along_the_path": {"before": {"eV_against_the_top_on_the_structures_mesh": -0.04, "parting_Co1–C10_Å": 2.02, "bonded": "Co to 1 Si; C to 1 Si (×2)"}, "top": {"eV_against_the_top_on_the_structures_mesh": 0.0, "parting_Co1–C10_Å": 1.99, "bonded": "Co to 1 Si; C to 1 Si (×2)"}, "after": {"eV_against_the_top_on_the_structures_mesh": -0.47, "parting_Co1–C10_Å": 2.15, "bonded": "Co to 2 Si; C to 1 Si"}}, "at_the_top": {"bonds_to_the_slab_Å": {"Co1–Si(l)": [2.45], "C4–Si(l)": [1.95], "C14–Si(l)": [2.04]}, "own_bonds_Å": {"Co1–C2": 2.17, "C2–C4": 1.51, "C4–C6": 1.5, "Co1–C8": 2.3, "C6–C8": 1.38, "Co1–C10": 1.99, "C2–C10": 1.42, "C8–C10": 1.45, "Co1–C12": 1.76, "C12–O13": 1.16, "Co1–C14": 1.84, "C14–O15": 1.19}, "bader_charge_e": -1.04, "bader_charges_e": {"Co1": 0.49, "C2": -0.14, "C4": -0.57, "C6": -0.06, "C8": -0.07, "C10": -0.1, "C12": 0.9, "O13": -1.12, "C14": 0.43, "O15": -1.09}, "work_function_eV": {"the_layer_alone": 5.13, "with_it": 4.71}, "wavenumbers_cm-1": "81i 46 52 62 70 90 117 133 192 214 226 277 354 371 431 466 491 520 532 584 600 740 776 790 807 878 907 927 957 1020 1029 1046 1091 1158 1248 1349 1365 1460 1723 1977 2806 3094 3102 3122 3133", "structure_Å": "Co1 0.00 0.00 4.67; C2 -1.89 -0.97 5.11; H3 -2.84 -0.45 4.96; C4 -1.62 -2.33 4.51; H5 -2.39 -3.08 4.80; C6 -0.29 -2.66 5.14; H7 0.31 -3.53 4.88; C8 0.00 -1.76 6.15; H9 0.86 -1.83 6.82; C10 -1.02 -0.74 6.21; H11 -1.18 -0.04 7.02; C12 1.39 0.81 5.36; O13 2.28 1.36 5.87; C14 -0.98 1.54 4.46; O15 -1.33 2.43 5.19; Si(l) 1.37 -0.43 2.68; Si(l) -1.70 -2.37 2.57; Si(l) -1.63 1.43 2.53"}}, "notes": ["The two faces' tops are bound in unlike ways, so their difference includes a change of path.", "In RPBE the reactant lies above the free molecule at this structure, so barriers and rates from that state mean little there."], "run_times": ["a search for a fragment's layers with the learned potential PET-MAD (179 atoms): 16,302 s on 16 vCPUs (Intel Xeon).", "anneals by molecular dynamics, and relaxations with a learned potential, and not DFT (168 atoms): 153 s on one shared H100.", "relaxations with a learned potential, and not DFT (168 atoms): 1 s on one shared H100.", "rev-vdW-DF2 relaxation of a slab in our DFT code, 2 runs (168 atoms): 102 to 139 s each on 16 vCPUs (AMD EPYC).", "rev-vdW-DF2 single point on a slab in our DFT code, with a search for lower electronic states, 3 runs (168 atoms): 45 to 819 s each on 16 vCPUs (AMD EPYC, Intel Xeon).", "a search for a fragment's poses with the learned potential PET-MAD (183 atoms): 4,330 s on 16 vCPUs (Intel Xeon).", "a search for a step's saddles with the learned potential PET-MAD, 2 runs (183 atoms): 5,045 to 6,105 s each on 16 vCPUs (AMD EPYC).", "rev-vdW-DF2 search for a saddle and its ends in our DFT code, with the learned potential PET-MAD choosing the steps, 2 runs (183 atoms): 1,517 to 5,380 s each on 16 vCPUs (AMD EPYC, Intel Xeon).", "r²SCAN+rVV10 single point on a slab in our DFT code, with a search for lower electronic states, 2 runs (168 to 183 atoms): 494 to 731 s each on 16 vCPUs (AMD EPYC, Intel Xeon).", "optB88-vdW single point on a slab in our DFT code, with a search for lower electronic states, 2 runs (168 to 183 atoms): 122 to 134 s each on 16 vCPUs (AMD EPYC).", "RPBE single point on a slab in our DFT code, with a search for lower electronic states, 2 runs (168 to 183 atoms): 104 to 120 s each on 16 vCPUs (AMD EPYC).", "a run of our DFT code that needed more memory (183 atoms): 832 s on 16 vCPUs (Intel Xeon).", "rev-vdW-DF2 single point on a slab in our DFT code, with a search for lower electronic states (183 atoms): 371 s on 32 vCPUs (AMD EPYC).", "rev-vdW-DF2 force constants of an adsorbate by finite differences in our DFT code, 3 runs (183 atoms): 1,043 to 3,007 s each on 16 vCPUs (AMD EPYC, Intel Xeon)."]}